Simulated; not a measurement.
{"formula": "Sc8IrAg2", "space_group": "C2/m", "property": "orbital make-up of the electronic states", "method": {"name": "r²SCAN, with Löwdin's projections of the states", "program": "our DFT code", "known_error": "In our tests on 61 crystals, our DFT code and VASP agreed within 0.05 eV on a centre and 1 point on a share nine times in ten, but another choice of orbitals often changes a share by 10 to 60% of itself, and typically moves a centre by 0.1 eV, or by 0.3 for an early metal's d and 0.7 for a metal's p."}, "notes": ["Our DFT code projects the states on free atoms' orbitals, made orthogonal by Löwdin's method, and our own script averages over energy, so counts and shares are approximate.", "A shell's centre is the mean energy of the middle 80% of its filled states, over all its element's atoms, and its marks are the means around their 10% and 90% points. Its count includes its share of the bonds, so a formally empty shell has one too.", "Energies are from the Fermi level, and states are counted down to −12 eV, or −17 for Sc 3d. A shell may have gaps between its marks, so its centre is a mean and needn't be a level. Weight in a distant band can pull a mark far out, and the centre too.", "Densities of states are of both spins, and are converged to about 5%, except beside narrow peaks and in dips. Those at the Fermi level are averaged over about 0.1 eV, so beside a steep edge they take in its tail.", "The rest of the states lies in shells that aren't named, such as most elements' outer s, or in no orbital, as between the atoms. Most metals' empty p shells aren't projected on, so their neighbours' counts and shares take in part of that weight.", "The d shell of Sc is wide enough to take in part of the neighbours' states, so its weight in the filled states and at the Fermi level can be too high.", "These states are calculated without spin–orbit coupling, which would split Ir 5d."], "caution": "The crystal's structure or ground state is in some doubt; see the notes after the results.", "values": {"filled_shells": {"Sc 3d": {"electrons_per_atom": 1.9, "centre_eV": -1.41, "lower_mark_eV": -4.0, "upper_mark_eV": -0.3}, "Ir 5d": {"electrons_per_atom": 8.1, "centre_eV": -3.21, "lower_mark_eV": -3.5, "upper_mark_eV": -2.6}, "Ag 4d": {"electrons_per_atom": 9.7, "centre_eV": -5.51, "lower_mark_eV": -5.6, "upper_mark_eV": -5.3}}, "states_at_the_fermi_level_per_eV_per_atom": 0.44, "mean_states_per_eV_per_atom_in_ranges_from_the_fermi_level": {"−1.5 to 0 eV": 0.78, "−0.3 to 0 eV": 0.57, "0 to 0.3 eV": 0.59, "0 to 1.5 eV": 1.38}, "shares_at_the_fermi_level_percent": {"Sc 3d": 78, "Ir 5d": 2, "Ag 4d": 2, "the rest": 18}, "states_at_the_fermi_level_per_eV_per_atom_of_its_element": {"Sc 3d": 0.48, "Ir 5d": 0.11, "Ag 4d": 0.038}}, "structure": {"cell": {"a": 16.027, "b": 4.864, "c": 6.421, "beta": 109.22}, "sites": [["Sc", "4i", 0.093, 0, 0.4358], ["Sc", "4i", 0.1616, 0, 0.9633], ["Sc", "4i", 0.305, 0, 0.7068], ["Sc", "4i", 0.4745, 0, 0.2113], ["Ir", "2a", 0, 0, 0], ["Ag", "4i", 0.3179, 0, 0.2978]], "relaxed_in": "r²SCAN", "starting_structure": "a calculated one from the Alexandria database"}, "ground_state": {"method": "r²SCAN", "program": "our DFT code", "energy_above_hull_meV_per_atom": 12, "magnetic_order": "ferromagnetic", "kind_of_order_is_decided_in_this_method": false}, "notes_on_the_results": {"notes": ["Within 1.5 eV of the Fermi level the density of states, per eV and atom and averaged over about 0.1 eV, is highest (1.97) at +1.15 eV. Within 1.5 eV of the Fermi level it is lowest (0.40) at the lower end of that range.", "The remaining notes are on the crystal's structure and ground state.", "The magnetic order is undecided, since the lowest states are too close to rank with confidence. DFT often gives a metal weak moments that the real one lacks, so this one's may not be real."]}, "run_times": {"this_property": ["Our DFT code, r²SCAN single point with density of states (11 atoms, 384 k-points, 2,156-point k-mesh for the density of states, spin-polarised): 2.2 min on 16 vCPUs (AMD EPYC)."]}}